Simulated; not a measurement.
{"formula": "Sr2ScVO6", "space_group": "Fm-3m", "property": "relaxed structure and formation energy", "method": {"name": "r²SCAN", "program": "dft", "known_error": "On oxides and halides in our tests, it missed measured formation enthalpies by 0.07 eV per atom and volumes by 1% on average. Its competing phases and elements may have used any of our builds. Put on one zero, their energies agreed within 0.13 meV per atom in nine of ten, but about one magnetic run in fifty ended in another state."}, "notes": ["A learned potential took the relaxation's first steps, and DFT finished it. No distortion of lower symmetry was looked for, except any that an order of spins or orbitals brings, so the crystal may be unstable against one.", "The hull is built from a list of measured and predicted phases of these elements, in the same method. Most of those were relaxed by a learned potential and then loosely by DFT, which in a few left the potential's cell as it was.", "In our tests the cohesive energies of 22 transition metals missed by 0.4 eV per atom on average, and a compound carries its elements' errors in proportion.", "The formation energy is relative to fcc Sr (ferromagnetic in r²SCAN, unlike the real metal; the moments lower that metal by about 8 meV per Sr atom), hcp Sc (ferromagnetic in r²SCAN, unlike the real metal; the moments lower that metal by about 40 meV per Sc atom), bcc V and O₂ molecules.", "Our list of phases has no other structure of this formula, so none was compared.", "The gap in r²SCAN is typically 20 to 30% too narrow, by our tests."], "values": {"formation_energy_eV_per_atom": -3.242, "energy_above_hull_meV_per_atom": 66, "cohesive_energy_eV_per_atom": 6.18, "band_gap_eV": 1.61, "gap_is_direct": false, "least_direct_gap_eV": 1.69, "density_g_per_cm3": 4.99, "volume_Å3_per_atom": 12.22, "magnetic_order": "none", "dimensions_of_bonding": 3, "is_polar": false, "nearest_neighbours_Å": {"V–O": 1.87, "Sc–O": 2.07, "Sr–O": 2.79}, "neighbours": {"Sr": "12 O at 2.79 Å [SrO₁₂ cuboctahedron]", "Sc": "6 O at 2.07 Å [ScO₆ octahedron]", "V": "6 O at 1.87 Å [VO₆ octahedron]", "O": "1 V at 1.87 Å, 1 Sc at 2.07 Å (V–O–Sc 180°) and 4 Sr at 2.79 Å"}, "shortest_distances_of_other_pairs_Å": {"Sr–Sc": 3.41, "Sr–V": 3.41, "Sr–Sr": 3.94, "Sc–V": 3.94}, "lowest_mixture_of_other_formulas": [{"formula": "Sr3V2O8", "space_group": "R-3m", "share_of_atoms": 0.65, "formation_energy_eV_per_atom": -3.125, "structure_is_from": "the Materials Project"}, {"formula": "SrSc2O4", "space_group": "Pnma", "share_of_atoms": 0.35, "formation_energy_eV_per_atom": -3.647, "structure_is_from": "the Materials Project"}], "energy_above_that_mixture_meV_per_atom": 66}, "structure": {"cell": {"a": 7.877}, "sites": [["Sr", "8c", 0.25, 0.25, 0.25], ["Sc", "4a", 0, 0, 0], ["V", "4b", 0.5, 0.5, 0.5], ["O", "24e", 0.2624, 0, 0]], "relaxed_in": "r²SCAN", "before_relaxation": {"source": "a calculated one from the Alexandria database", "space_group": "Fm-3m", "cell": {"a": 7.969}, "sites": [["Sr", "8c", 0.25, 0.25, 0.25], ["Sc", "4a", 0, 0, 0], ["V", "4b", 0.5, 0.5, 0.5], ["O", "24e", 0.2615, 0, 0]]}}, "notes_on_the_results": {"notes": ["Through its 12 O, Sr shares faces with 6 Sr, 4 Sc and 4 V, and corners with 12 Sr. Through its 6 O, Sc shares faces with 8 Sr, and corners with 6 V. Through its 6 O, V shares faces with 8 Sr, and corners with 6 Sc.", "No moments survive from a start with parallel spins.", "The band gap is indirect, from Γ to X. The least direct gap lies at a point near k = (0.56, 0, 0). Here k is in the reciprocal axes of the conventional cell."]}, "run_times": {"relaxation_and_ground_state": ["The learned potential PET-OMat, first guess at the structure, which DFT may not use (10 atoms): 9 s on 4 vCPUs (AMD EPYC).", "r²SCAN single point, 2 runs (10 atoms): 6 s (7×7×7 k-mesh) and 7 s (4×4×4 k-mesh, spin-polarised) on 4 vCPUs (AMD EPYC).", "r²SCAN relaxation (10 atoms, 4×4×4 k-mesh, 5 steps): 11 s on 4 vCPUs (AMD EPYC).", "r²SCAN single point with band energies, 2 runs (10 atoms, 4×4×4 k-mesh): 6 s (bands at 13 k-points) and 7 s (bands at 33 k-points) on 4 vCPUs (AMD EPYC).", "Together these used 3.1 vCPU-minutes."]}}